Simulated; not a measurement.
{"what": "the O 1s and Ti 2p XPS lines at a defect", "defect": "O in place of N", "place": "in the electrode's outer plane at interface 1", "stack": "amorphous HfO₂ between TiN(001) electrodes", "series": ["XPS lines: The electrode's outermost N site at interface 1, in a stack of amorphous HfO₂ between TiN(001) electrodes, by what takes it", "XPS lines: O in place of N, in a stack of amorphous HfO₂ between TiN(001) electrodes, by its depth"], "model": "The clean cell has 289 atoms and an area of 116 Å², with sides of 10.8 and 10.8 Å. It repeats the electrode and the oxide with no vacuum, so it's a shorted capacitor with two interfaces, whose outer planes of metal are 18.8 Å apart. The electrode is 5 atomic planes of rock-salt TiN(001). It has r²SCAN's lattice. The oxide has its exact formula, with no further oxygen for the electrode. So thin a glass lies partly in layers along the electrodes. The learned potential PET-MAD melted the oxide and cooled it over 19 ps to its bulk's density, with springs that kept the electrode whole and the layers from mixing. r²SCAN took the lowest of 3 such stacks, tried 14 local disturbances on it (none of the last round lowered it by over 0.06 eV), and relaxed its atoms and period. It is one model, and a real interface has many structures. A barrier comes from a straight line through the oxide's inner potentials, extended towards the metal, though in a glass they can bend. ", "method": "XPS binding energies by ΔSCF in VASP 6.6.1, with plane waves to 420 eV and PAW potentials, in the meta-GGA r²SCAN, the meta-GGA LAK and the GGA PBEsol, each self-consistent. A binding energy is the total energy with one core electron taken from one atom, less the ground state's, with the atoms held. The valence electrons relax about the hole. The hole is spherical and has no spin, and the other core electrons are frozen, so there are no multiplets, spin–orbit splittings, satellites or widths. The structures were relaxed beforehand in our DFT code's r²SCAN. The runs have the one k-point (¼, ¼, 0), 0.2 eV of Gaussian smearing and no spin. The electron goes to the Fermi level, so the cell stays neutral. The hole's periodic images are removed by this study's own model of a Gaussian charge between grounded plates, with the oxide's calculated optical permittivity. The metal's electrons screen the hole, partly on its own atom, whose gain is counted in the bands within about 1 eV of the Fermi level. Holes are made only in the metal and within about 5.5 Å of it, since in so small a cell a further one and its images can pull the oxide's conduction band down to the Fermi level. The defect has the lowest form that a search found near its site, from starts that were built by rule or proposed by learned potentials. It's named as it was built, and its bonds show what it became. Only a few of the added and near atoms have a hole. Most near ones were picked for a bond to an added atom or for the largest change of their potential in our DFT code, so they aren't typical. The Fermi level sets its charge. Its own images are removed by that model too, with the static permittivity and a charge that is fitted to the far atoms' levels. The PAW files are Hf_sv_GW, N, O and Ti_sv. Where mixing didn't settle, a run went on by direct minimisation, and any error from FEXCP is that first try's.", "known_errors": "Against measurements, this study's HSE06 values (r²SCAN's at metals) were off on average by 0.32 eV (28.4%) in 55 shifts of atoms at interfaces or defects (with the right sign in 50 of the 51 of 0.3 eV or more), 0.33 eV (12.1%) in 16 shifts between layers (with the right sign in 16 of the 16 of 0.3 eV or more) and 0.42 eV (42% of a typical shift of 1 eV) in 38 lines counted from another element's or from a metal's Fermi level. Our marks are 25% with nine right signs in ten for each of the first two groups, and 0.5 eV for the third. By those, the first misses. Without GeO₂'s values, whose miss led us to change Ge's PAW file, the first group was 0.29 eV (26.6%) off, and the first misses. 49 more measured values have no calculated one. A measured peak's assignment to a bonding is itself often inferred, and some were measured on another shell, as Ga's and Ge's 3d. Of the shifts in the first two groups, O's 12 were 0.50 eV (32.1%) off. As a test of the frozen core, HSE06's shifts between gas molecules were set against all-electron ΔSCF in PySCF: O 1s was, on average over 15 shifts, 0.02 eV (1%) off; Ti 2p was, in one shift, 0.29 eV (7%) too large. The oxide's binding energies include this model's interface dipole, and are probably too high: against 18 measurements, such stacks' barriers for electrons in our DFT code's HSE06 were 0.8 eV off on average (25%) with oxidised interfaces and 1.3 eV (42%) with stoichiometric ones, mostly too low. In r²SCAN, in two stacks on Ru, a 4 × 4 mesh of k-points lowered the metal's line by 0.12 to 0.13 eV, which can be most of a metal atom's shift, and six of the oxide's by up to 0.06 eV (6% of a shift of 1 eV). In four stacks, twice the area moved eight of the oxide's lines by −0.07 to +0.12 eV. It raised most those whose hole draws part of an electron into the oxide, as happens where the barrier is low. ", "conventions": "A shift is positive where the binding energy is higher, and counts from a layer's mean line in the clean stack: O 1s from that of the amorphous HfO₂ and Ti 2p from that of the electrode. A mean line is that of the layer's regular inner atoms, with their mean initial state and the mean screening of up to three of them. In the oxide they are those 3 to 5.5 Å from the metal, which screens them more than it would a thick film, and so unevenly that this zero is uncertain by a few tenths of an eV. A shift's initial-state part is that of the core's Kohn–Sham level in the ground state, and its final-state part is the rest, which comes from how the hole is screened. Each binding energy is calculated as a difference from the same line in a gas, and put on an absolute scale by the measured O 1s at 539.9 eV in H₂O (as given in Huang, J. Chem. Theory Comput., 20, 7990, 2024) and Ti 2p₃/₂ at 465.4 eV in TiCl₄ (as given in Kahk, Faraday Discuss., 236, 364, 2022). A shift uses no measured value. Bader charges are our DFT code's, in r²SCAN, without the hole. Atoms keep their numbers in the clean stack. A depth counts from the plane that divides two layers, which an interface's own atoms can lie on either side of. Added atoms follow the last. A change is an atom's binding energy with the defect, less its own in the clean stack. Places in Å count from the defect's centre, with z across the layers.", "mean_lines_of_the_clean_stack": [{"line": "Ti 2p", "layer": "electrode", "inner_atoms": 13, "of_which_a_hole_counts_in_the_mean": 1, "shift_eV": "the zero", "Ti 2p₃/₂ binding energy from the Fermi level, eV": {"r²SCAN": 455.18, "LAK": 455.05, "PBEsol": 455.61}, "standard_deviation_of_their_initial_state_shifts_in_PBEsol_eV": 0.03}, {"line": "O 1s", "layer": "amorphous HfO₂", "inner_atoms": 30, "of_which_a_hole_counts_in_the_mean": 3, "shift_eV": "the zero", "O 1s binding energy from the Fermi level, eV": {"r²SCAN": 531.38, "LAK": 531.43, "PBEsol": 531.34}, "standard_deviation_of_their_initial_state_shifts_in_PBEsol_eV": 0.25, "part of the line that is screening by the other layers, in the continuum model, eV": -0.3}], "the_same_atoms_in_the_clean_stack": [{"atom": "Ti95", "place": "2.1 Å into the electrode from the electrode's outer plane at interface 1", "bonds_angstrom": {"N113": 2.054, "N61": 2.11, "N90": 2.112, "N91": 2.119, "N83": 2.121, "N84": 2.126}, "bader_charge": 1.83, "Ti 2p shift, eV": {"r²SCAN": -0.1, "LAK": -0.09, "PBEsol": -0.11}, "parts_of_PBEsol's_shift_eV": {"initial_state": -0.12, "final_state": 0.01}, "Ti 2p₃/₂ binding energy from the Fermi level, eV": {"r²SCAN": 455.08, "LAK": 454.96, "PBEsol": 455.5}}, {"atom": "O150", "place": "2.0 Å into the amorphous HfO₂ from the electrode's outer plane at interface 1", "bonds_angstrom": {"Hf281": 1.996, "Hf176": 2.001, "Ti117": 2.057}, "bond_angles_degrees": [97, 112, 150], "bader_charge": -1.31, "O 1s shift, eV": {"r²SCAN": -0.49, "LAK": -0.5, "PBEsol": -0.44}, "parts_of_PBEsol's_shift_eV": {"initial_state": -0.31, "final_state": -0.13}, "O 1s binding energy from the Fermi level, eV": {"r²SCAN": 530.89, "LAK": 530.93, "PBEsol": 530.9}, "its_gain_of_electrons_with_the_hole_in_r²SCAN": 0.0}], "with_the_defect": [{"place": "in the electrode's outer plane at interface 1", "new_bonds_angstrom": {"Ti95–O290": 2.05, "Ti117–O290": 2.23, "Ti118–O290": 2.26, "Ti124–O290": 2.24, "Ti125–O290": 2.22}, "atoms_with_a_hole": [{"atom": "O290", "which": "added", "place": "in the electrode's outer plane at interface 1", "bonds_angstrom": {"Ti95": 2.048, "Ti125": 2.222, "Ti117": 2.233, "Ti124": 2.236, "Ti118": 2.259}, "bader_charge": -1.4, "O 1s shift, eV": {"r²SCAN": -0.69, "LAK": -0.72, "PBEsol": -0.6}, "parts_of_PBEsol's_shift_eV": {"initial_state": 0.15, "final_state": -0.75}, "O 1s binding energy from the Fermi level, eV": {"r²SCAN": 530.69, "LAK": 530.71, "PBEsol": 530.74}}, {"atom": "Ti95", "which": "bonded to the added O", "place": "2.1 Å into the electrode from the electrode's outer plane at interface 1", "bonds_angstrom": {"O290": 2.048, "N61": 2.077, "N90": 2.109, "N91": 2.117, "N84": 2.124, "N83": 2.125}, "bader_charge": 1.86, "Ti 2p shift, eV": {"r²SCAN": 0.02, "LAK": 0.02, "PBEsol": 0.03}, "parts_of_PBEsol's_shift_eV": {"initial_state": 0.09, "final_state": -0.06}, "Ti 2p₃/₂ binding energy from the Fermi level, eV": {"r²SCAN": 455.2, "LAK": 455.08, "PBEsol": 455.64}, "change_eV": {"r²SCAN": 0.13, "LAK": 0.12, "PBEsol": 0.14}, "parts_of_PBEsol's_change_eV": {"initial_state": 0.2, "final_state": -0.06}}, {"atom": "O150", "which": "2.9 Å from the defect's centre", "place": "2.0 Å into the amorphous HfO₂ from the electrode's outer plane at interface 1", "bonds_angstrom": {"Hf281": 2.0, "Hf176": 2.003, "Ti117": 2.041}, "bond_angles_degrees": [97, 112, 150], "bader_charge": -1.31, "O 1s shift, eV": {"r²SCAN": -0.41, "LAK": -0.41, "PBEsol": -0.36}, "parts_of_PBEsol's_shift_eV": {"initial_state": -0.24, "final_state": -0.12}, "O 1s binding energy from the Fermi level, eV": {"r²SCAN": 530.97, "LAK": 531.02, "PBEsol": 530.98}, "its_gain_of_electrons_with_the_hole_in_r²SCAN": 0.0, "change_eV": {"r²SCAN": 0.08, "LAK": 0.09, "PBEsol": 0.08}, "parts_of_PBEsol's_change_eV": {"initial_state": 0.07, "final_state": 0.01}}], "near_atoms_angstrom": {"O290": [0.0, 0.0, 0.0], "Ti95": [0.0, 0.0, -2.05], "Ti125": [-2.19, -0.35, 0.05], "Ti117": [2.2, 0.37, 0.04], "Ti124": [0.45, -2.19, 0.06], "Ti118": [-0.42, 2.22, 0.01], "N90": [0.42, -2.07, -2.0], "N91": [-2.08, -0.41, -2.02], "N83": [2.09, 0.41, -2.01], "O150": [2.04, 0.4, 2.07], "N84": [-0.41, 2.08, -2.04], "N121": [-1.66, -2.43, 0.2], "O193": [-0.39, 2.1, 2.05], "N112": [2.45, -1.67, 0.18], "N107": [1.68, 2.47, 0.13], "N114": [-2.48, 1.71, 0.17], "O144": [-2.04, -0.28, 2.21]}, "PBEsol's initial-state changes of the near atoms' lines, with no hole, eV": {"Ti95 2p": 0.2, "Ti125 2p": 0.06, "Ti117 2p": 0.04, "Ti124 2p": 0.02, "Ti118 2p": 0.02, "N90 1s": 0.04, "N91 1s": 0.05, "N83 1s": 0.05, "O150 1s": 0.07, "N84 1s": 0.05, "N121 1s": 0.04, "O193 1s": 0.07, "N112 1s": 0.0, "N107 1s": 0.04, "N114 1s": 0.0, "O144 1s": 0.06}}], "agreement_of_the_functionals_on_the_changes": {"margin": 0.1, "all methods": {"on_each_atom's_sign": {"agree": 1, "disagree": 0, "too_close_to_tell": 1}, "on_each_pair's_order": {"agree": 0, "disagree": 0, "too_close_to_tell": 1}}, "LAK against r²SCAN": {"on_each_atom's_sign": {"agree": 1, "disagree": 0, "too_close_to_tell": 1}, "on_each_pair's_order": {"agree": 0, "disagree": 0, "too_close_to_tell": 1}, "mean_difference": 0.0, "mean_absolute_difference_as_percent_of_the_mean_size": 9.5, "mean_absolute_difference_in_changes_between_atoms_as_percent_of_their_mean_size": null}, "PBEsol against r²SCAN": {"on_each_atom's_sign": {"agree": 1, "disagree": 0, "too_close_to_tell": 1}, "on_each_pair's_order": {"agree": 0, "disagree": 0, "too_close_to_tell": 1}, "mean_difference": 0.005, "mean_absolute_difference_as_percent_of_the_mean_size": 4.8, "mean_absolute_difference_in_changes_between_atoms_as_percent_of_their_mean_size": null}}, "median minutes for one hole on 32 CPUs, with each functional starting from the last one's orbitals": {"PBEsol": 11.8, "r²SCAN": 9.0, "LAK": 9.9}, "run_times": ["single points of the ground state in VASP, in PBEsol, then r²SCAN, then LAK, 2 runs (289 atoms): 1,468 to 2,720 s each on 32 vCPUs (AMD EPYC, Intel Xeon).", "single points with a core hole in VASP, in PBEsol, then r²SCAN, then LAK, 9 runs (289 atoms): 1,462 to 2,745 s each on 32 vCPUs (AMD EPYC, Intel Xeon)."]}